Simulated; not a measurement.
{"material": "amorphous SiO₂/largely crystalline HfO₂ with an oxide layer of 75% Nb and 25% Ca", "family": "dipole layers between amorphous silica and largely crystalline hafnia", "design": {"dopant": "Ca", "codopant": "Nb", "share": 75}, "added_cations_1e14_per_cm2": {"Ca": 1.81, "Nb": 5.44}, "method": "Learned potentials made this structure. NEP89 quenched the two films, and PET-MAD relaxed them, and then, with every mass set to 25 u, melted the middle of the stack at 5000 K, held it at 3200 K for 4.5 ps, cooled it to 1400 K in 9 ps and then to 100 K, and relaxed it. r²SCAN at 500 eV (PAW, Γ point, dipole correction) then relaxed it for up to 12 steps, towards 0.12 eV/Å. Atoms tagged 0 stayed where the potentials put them, and those tagged 2 moved as one body. The undoped stacks' and crystalline oxides' values were calculated beforehand in the DFT code, with the same PAW files. A threshold shift is the vacuum step of a blank, which is the same stack with a layer of HfO₂, less this stack's.", "check_against_measurements": "This method missed its check: for six elements, differences between mean shifts were 0.32 V off, where 0.25 was allowed and predicting no change gives 0.44. That supports a large change's direction, and not its size. The other quantities are unchecked. No measured shift was compared for Ca. No measured shift was compared for Nb.", "limits": "There is no silicon channel, gate metal or fixed charge, and the layer was put at the interface by hand. The potentials have no explicit long-range electrostatics. PET-MAD's energies favour large dipoles more than r²SCAN's do, so it probably exaggerates differences between layers. The slab's free faces can set its gap. The melt's height is fixed by an assumed volume for each oxide, which the added thickness mostly repeats.", "note": "This is one small glass. Its step scatters from glass to glass by 0.6 to 1.2 V, depending on the layer, so only the mean of many is a prediction. A state's shares are as the DFT code divides it among the atoms, and another division would give other shares.", "zero_of_the_shifts": "The blank only adds HfO₂ to HfO₂, which should shift nothing, yet its vacuum step lies 0.26 ± 0.05 V from that of the stack with no layer, for an unknown cause. So the zero of these shifts is unsure by about that much, and those from the blank were mostly more negative than the measured ones.", "threshold_shift_of_all_cells_V": {"mean": -0.289, "standard_error": 0.073, "cells": 126, "mean_from_the_stack_with_no_layer": -0.029}, "r2SCAN": {"vacuum_step_hafnia_less_silica_eV": -0.28, "slab_gap_eV": 3.321, "highest_filled_state_shares": {"O": 0.93, "Si": 0.0, "Hf": 0.06, "Nb": 0.01, "Ca": 0.0}, "lowest_empty_state_shares": {"O": 0.3, "Si": 0.01, "Hf": 0.02, "Nb": 0.67, "Ca": 0.0}, "threshold_shift_V": -1.364, "largest_force_left_eV_per_angstrom": 0.075, "dopants": {"Ca": {"effective_coordination_number": 4.23, "oxygen_bond_angstrom": 2.316, "share_of_its_oxygens_on_Si": 0.83, "share_of_its_oxygens_on_Hf": 0.0}, "Nb": {"effective_coordination_number": 4.79, "oxygen_bond_angstrom": 1.93, "share_of_its_oxygens_on_Si": 0.12, "share_of_its_oxygens_on_Hf": 0.64}}, "Si_O_Si_bridges": 45, "oxygens_on_one_Si": 6, "O_O_bonds": 0}, "structure_from_the_learned_potentials": {"cell_angstrom": [10.5, 10.5, 30.0], "elements": "O O O O O O Si Si Si O O O Si O Si Si Si Si O O O O O Si O O O Si O O Si O O O Si O O O Si O O Si O O O O O Si Si O Si O O O O O Si O O Si O Si O Si Si Si O O Si O O O O Hf Hf O Hf Hf O O Hf O O O Hf O O O O O O O Hf O Hf O O O O O Hf Hf O O O Hf Hf Hf O Hf O Hf O O O Hf O Hf O O O O O Hf O O O O O Hf O O Hf O Hf O O O Hf O O Hf Hf O Nb O O O O O Nb O O O Ca O O O Nb O O Ca Nb O Nb Nb O O O", "tags": "1100110000001101000110000111010110110110110000010000101110000101010101111222211212222121212221212122212221121111211212122121111222121111111122121111111111111111111111111", "positions_angstrom": [[9.937, 6.554, 12.438], [2.849, 4.746, 10.253], [2.245, 6.961, 6.17], [9.739, 0.756, 5.384], [0.32, 1.029, 11.796], [7.37, 10.019, 10.132], [4.377, 3.445, 6.952], [8.325, 4.834, 6.732], [2.793, 5.748, 7.099], [3.972, 4.904, 6.32], [1.731, 2.239, 9.022], [9.006, 8.667, 5.711], [4.989, 10.232, 12.315], [1.496, 9.134, 12.095], [6.05, 4.673, 8.96], [7.711, 9.269, 11.578], [5.438, 9.182, 6.788], [8.047, 7.608, 6.509], [8.058, 1.578, 7.155], [3.204, 2.452, 11.312], [3.31, 7.346, 10.855], [2.16, 9.079, 7.921], [0.265, 2.458, 6.96], [9.608, 6.411, 8.743], [4.755, 3.789, 8.512], [5.683, 3.315, 12.124], [2.12, 6.954, 13.096], [0.249, 9.978, 11.535], [3.973, 8.956, 6.113], [7.049, 3.861, 9.952], [6.451, 1.424, 7.032], [8.355, 2.645, 11.86], [3.544, 3.597, 13.655], [10.213, 9.863, 7.591], [8.562, 6.346, 11.633], [0.656, 3.533, 11.015], [1.187, 9.284, 5.513], [5.342, 5.857, 9.841], [4.257, 2.646, 12.55], [9.506, 5.06, 7.845], [9.172, 5.958, 10.187], [0.632, 6.398, 13.498], [5.422, 9.258, 8.431], [1.712, 4.614, 7.57], [3.032, 2.526, 6.838], [6.487, 8.022, 6.382], [5.645, 2.652, 6.32], [3.702, 6.083, 9.916], [9.346, 2.083, 6.294], [3.34, 6.514, 8.411], [2.411, 8.58, 6.385], [6.914, 4.845, 7.579], [4.002, 9.006, 12.745], [8.411, 7.38, 8.118], [0.346, 9.655, 9.934], [1.217, 5.32, 16.403], [2.113, 3.278, 10.437], [0.404, 7.352, 8.514], [8.251, 6.157, 5.795], [1.647, 2.975, 7.593], [6.047, 0.08, 6.228], [2.755, 8.123, 12.18], [5.942, 1.275, 8.565], [7.176, 3.687, 11.593], [10.173, 9.781, 5.97], [5.903, 10.398, 9.472], [8.738, 3.546, 5.81], [4.866, 10.498, 10.7], [0.667, 8.96, 8.535], [7.648, 5.144, 12.196], [9.242, 9.531, 12.013], [4.594, 1.117, 13.06], [7.907, 2.764, 16.298], [2.023, 4.367, 23.084], [9.02, 4.36, 23.09], [0.271, 0.225, 22.792], [0.276, 6.95, 24.185], [7.059, 7.788, 20.491], [4.067, 5.986, 18.165], [7.274, 5.476, 22.805], [0.262, 7.995, 20.421], [7.274, 0.227, 22.799], [5.525, 5.806, 24.616], [0.255, 2.947, 22.601], [3.772, 1.697, 24.185], [9.093, 1.572, 20.452], [2.021, 0.557, 24.602], [0.111, 6.69, 18.749], [5.52, 2.995, 24.57], [2.007, 9.336, 20.914], [2.031, 8.25, 24.548], [3.79, 8.199, 22.597], [0.267, 1.698, 24.184], [5.687, 1.577, 20.928], [3.781, 6.952, 24.185], [3.346, 8.842, 18.61], [9.027, 8.247, 24.562], [5.555, 3.176, 17.109], [2.027, 5.81, 24.608], [2.014, 2.997, 24.551], [5.526, 9.612, 23.081], [0.387, 2.85, 20.523], [9.023, 0.552, 24.61], [3.776, 0.227, 22.79], [5.531, 8.248, 24.56], [7.285, 2.603, 20.503], [2.077, 10.434, 18.871], [5.526, 4.361, 23.093], [0.03, 3.735, 18.756], [3.743, 5.287, 19.994], [3.616, 3.412, 18.955], [3.731, 7.465, 16.986], [5.518, 0.552, 24.608], [7.489, 8.945, 18.887], [1.766, 1.44, 20.27], [7.27, 1.698, 24.192], [7.511, 10.105, 16.516], [9.022, 9.611, 23.083], [3.947, 0.914, 19.072], [9.029, 5.805, 24.614], [3.78, 2.948, 22.604], [1.004, 4.833, 13.786], [3.778, 5.474, 22.8], [3.898, 2.284, 20.626], [5.222, 6.782, 20.436], [5.604, 9.235, 20.982], [2.185, 1.071, 17.264], [9.014, 2.995, 24.568], [7.268, 2.945, 22.607], [2.024, 9.616, 23.077], [9.716, 1.286, 17.767], [0.272, 5.473, 22.799], [3.822, 8.306, 20.506], [2.421, 6.785, 20.457], [8.899, 10.47, 19.179], [9.108, 9.362, 20.931], [0.22, 9.475, 18.956], [2.094, 4.054, 20.968], [6.934, 4.619, 17.18], [5.193, 4.109, 20.937], [0.27, 8.198, 22.599], [7.278, 6.952, 24.192], [9.097, 5.332, 19.276], [7.28, 8.196, 22.602], [6.783, 1.217, 16.908], [0.171, 2.769, 15.435], [7.33, 6.47, 18.588], [3.605, 6.11, 15.38], [7.15, 1.219, 18.738], [7.619, 7.652, 11.498], [9.816, 2.976, 16.971], [9.011, 4.885, 17.126], [9.126, 4.132, 20.976], [2.955, 3.33, 16.25], [9.707, 2.072, 10.131], [5.418, 8.436, 16.772], [4.981, 0.841, 16.522], [1.762, 8.041, 16.742], [0.31, 6.929, 16.705], [7.432, 3.984, 19.05], [9.061, 7.872, 16.721], [10.384, 2.848, 13.095], [3.803, 2.097, 17.46], [6.548, 9.808, 12.592], [2.584, 4.639, 15.036], [7.226, 7.892, 17.107], [6.756, 6.303, 16.137], [0.08, 7.127, 14.8], [8.96, 6.844, 20.669]]}, "structure_after_r2SCAN": {"cell_angstrom": [10.5, 10.5, 30.0], "elements": "O O O O O O Si Si Si O O O Si O Si Si Si Si O O O O O Si O O O Si O O Si O O O Si O O O Si O O Si O O O O O Si Si O Si O O O O O Si O O Si O Si O Si Si Si O O Si O O O O Hf Hf O Hf Hf O O Hf O O O Hf O O O O O O O Hf O Hf O O O O O Hf Hf O O O Hf Hf Hf O Hf O Hf O O O Hf O Hf O O O O O Hf O O O O O Hf O O Hf O Hf O O O Hf O O Hf Hf O Nb O O O O O Nb O O O Ca O O O Nb O O Ca Nb O Nb Nb O O O", "tags": "1100110000001101000110000111010110110110110000010000101110000101010101111222211212222121212221212122212221121111211212122121111222121111111122121111111111111111111111111", "positions_angstrom": [[10.048, 6.349, 12.612], [2.864, 4.7, 10.221], [2.245, 6.961, 6.17], [9.739, 0.756, 5.384], [0.477, 0.907, 11.886], [7.37, 9.925, 10.126], [4.377, 3.445, 6.952], [8.325, 4.834, 6.732], [2.793, 5.748, 7.099], [3.972, 4.904, 6.32], [1.731, 2.239, 9.022], [9.006, 8.667, 5.711], [4.999, 10.099, 12.305], [1.437, 8.904, 12.085], [6.05, 4.673, 8.96], [7.736, 9.164, 11.564], [5.438, 9.182, 6.788], [8.047, 7.608, 6.509], [8.058, 1.578, 7.155], [3.36, 2.398, 11.24], [3.294, 7.246, 10.898], [2.16, 9.079, 7.921], [0.265, 2.458, 6.96], [9.608, 6.411, 8.743], [4.755, 3.789, 8.512], [5.805, 3.186, 12.134], [2.193, 6.829, 13.222], [0.287, 9.879, 11.564], [3.973, 8.956, 6.113], [7.061, 3.863, 9.934], [6.451, 1.424, 7.032], [8.451, 2.532, 11.751], [3.647, 3.368, 13.678], [10.213, 9.863, 7.591], [8.72, 6.237, 11.705], [0.764, 3.411, 11.118], [1.187, 9.284, 5.513], [5.346, 5.856, 9.832], [4.37, 2.515, 12.529], [9.506, 5.06, 7.845], [9.342, 5.966, 10.231], [0.78, 6.118, 13.65], [5.422, 9.258, 8.431], [1.712, 4.614, 7.57], [3.032, 2.526, 6.838], [6.487, 8.022, 6.382], [5.645, 2.652, 6.32], [3.705, 6.046, 9.91], [9.346, 2.083, 6.294], [3.34, 6.514, 8.411], [2.411, 8.58, 6.385], [6.914, 4.845, 7.579], [3.973, 8.919, 12.749], [8.411, 7.38, 8.118], [0.359, 9.675, 9.933], [1.401, 4.766, 16.578], [2.196, 3.221, 10.466], [0.404, 7.352, 8.514], [8.251, 6.157, 5.795], [1.647, 2.975, 7.593], [6.047, 0.08, 6.228], [2.746, 7.978, 12.242], [5.942, 1.275, 8.565], [7.271, 3.591, 11.55], [10.173, 9.781, 5.97], [5.919, 10.38, 9.475], [8.738, 3.546, 5.81], [4.88, 10.418, 10.7], [0.667, 8.96, 8.535], [7.775, 5.022, 12.186], [9.246, 9.538, 11.991], [4.66, 0.989, 13.048], [8.223, 2.237, 16.496], [2.335, 3.69, 23.283], [9.332, 3.684, 23.289], [0.583, -0.451, 22.991], [0.589, 6.274, 24.384], [7.362, 7.166, 20.677], [4.387, 5.391, 18.32], [7.586, 4.799, 23.004], [0.545, 7.428, 20.615], [7.586, -0.45, 22.998], [5.838, 5.13, 24.815], [0.568, 2.27, 22.8], [4.085, 1.021, 24.384], [9.407, 0.948, 20.614], [2.333, -0.119, 24.801], [0.408, 6.122, 18.956], [5.832, 2.318, 24.768], [2.317, 8.694, 21.11], [2.344, 7.574, 24.747], [4.102, 7.523, 22.796], [0.58, 1.022, 24.383], [5.977, 0.945, 21.091], [4.093, 6.276, 24.384], [3.659, 8.23, 18.809], [9.339, 7.571, 24.761], [5.886, 2.599, 17.354], [2.339, 5.134, 24.807], [2.327, 2.32, 24.75], [5.839, 8.936, 23.28], [0.693, 2.216, 20.716], [9.335, -0.124, 24.809], [4.088, -0.45, 22.989], [5.843, 7.572, 24.759], [7.566, 1.982, 20.686], [2.412, 9.856, 19.014], [5.838, 3.685, 23.292], [0.351, 3.137, 18.956], [4.073, 4.664, 20.164], [3.901, 2.818, 19.109], [4.012, 6.898, 17.202], [5.83, -0.125, 24.807], [7.763, 8.367, 19.094], [2.069, 0.807, 20.444], [7.582, 1.022, 24.391], [7.776, 9.56, 16.702], [9.334, 8.935, 23.282], [4.255, 0.332, 19.201], [9.342, 5.128, 24.813], [4.093, 2.271, 22.803], [1.192, 4.556, 13.868], [4.09, 4.798, 22.999], [4.186, 1.664, 20.79], [5.536, 6.143, 20.614], [5.904, 8.588, 21.183], [2.45, 0.541, 17.437], [9.326, 2.319, 24.767], [7.581, 2.269, 22.806], [2.337, 8.94, 23.276], [10.012, 0.735, 17.89], [0.585, 4.796, 22.998], [4.12, 7.671, 20.714], [2.757, 6.13, 20.631], [9.209, 9.877, 19.334], [9.41, 8.74, 21.103], [0.538, 8.916, 19.145], [2.428, 3.384, 21.164], [7.257, 4.061, 17.391], [5.509, 3.454, 21.114], [0.583, 7.521, 22.798], [7.591, 6.276, 24.39], [9.413, 4.713, 19.5], [7.592, 7.52, 22.801], [7.081, 0.685, 17.095], [0.442, 2.336, 15.523], [7.616, 5.888, 18.778], [3.758, 5.641, 15.521], [7.463, 0.641, 18.922], [7.771, 7.545, 11.547], [10.155, 2.435, 17.127], [9.325, 4.323, 17.35], [9.455, 3.494, 21.178], [3.315, 2.815, 16.319], [9.912, 1.927, 10.161], [5.703, 7.842, 16.943], [5.273, 0.317, 16.662], [2.029, 7.504, 16.95], [0.558, 6.432, 16.935], [7.758, 3.398, 19.26], [9.37, 7.422, 17.024], [10.465, 2.675, 13.195], [4.085, 1.564, 17.585], [6.546, 9.632, 12.574], [2.726, 4.182, 15.219], [7.509, 7.334, 17.313], [7.147, 5.748, 16.31], [0.247, 6.68, 15.04], [9.257, 6.217, 20.877]]}, "run_times": ["melt and quench of 2 cells with the learned potential PET-MAD, 64 runs (169 atoms): 3,051 to 6,367 s each on 4 vCPUs (AMD EPYC).", "r²SCAN relaxation, 128 runs (169 atoms): 98 to 828 s each on 16 vCPUs (AMD EPYC, Intel Xeon).", "HSE06 single point, 3 runs (169 atoms): 492 to 898 s each on 16 vCPUs (AMD EPYC, Intel Xeon)."]}